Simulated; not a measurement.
{"formula": "Ag2MgSiS4", "space_group": "I-4", "property": "point defect", "of": {"defect": "F on S's site"}, "method": {"name": "HSE06 supercell at one k-point, with the atoms held where r²SCAN left them after a search in PBEsol, and corrected for its size", "program": "VASP 6.6.1, with our DFT code for the band gap and the permittivities, and pydefect 0.10.1 for the correction"}, "notes": ["Charges from +1 to −1 were calculated, in a supercell of 48 atoms whose images lie 10.5 Å apart. There, at one mean-value k-point, away from Γ, VASP relaxed twelve defect structures with PBEsol, and then, with r²SCAN, the best at each charge that the defect held. A relaxation stops, often at its first step in the second functional, once it is predicted to gain under 4 meV more in the first or 8 meV in the second, and that gain is counted. One that runs out of steps may have up to 50 meV left. The size correction (after Kumagai and Oba) uses a static permittivity of 7.3 to 7.9 by axis.", "Only the nearest neighbours are listed, so longer bonds may be left out.", "The remaining notes are on the crystal's structure and ground state.", "r²SCAN puts Cu's and Ag's filled d levels too high, so such a compound's gap is typically 0.6 to 1.1 eV too narrow, and can close."], "caution": "Some of these results are doubtful; see the notes after them.", "values": {"host_band_gap_eV": 2.93, "stable_charges": [1, -1], "transition_levels": [{"charges": "+1/-1", "above_valence_band_eV": 2.17, "below_conduction_band_eV": 0.76}]}, "structure": {"cell": {"a": 5.714, "c": 10.617}, "sites": [["Ag", "2a", 0, 0, 0], ["Ag", "2c", 0, 0.5, 0.25], ["Mg", "2b", 0, 0, 0.5], ["Si", "2d", 0, 0.5, 0.75], ["S", "8g", 0.2088, 0.276, 0.6348]], "relaxed_in": "r²SCAN", "starting_structure": "a calculated one from the Alexandria database"}, "ground_state": {"method": "r²SCAN", "program": "our DFT code", "energy_above_hull_meV_per_atom": 6, "magnetic_order": "none"}, "notes_on_the_results": {"notes": ["VASP then ran HSE06 on four of the defect's structures and on the perfect cell, with the atoms held. Those are the states that were stable in r²SCAN or might become so, and the hybrid hasn't tested any other charge. The valence-band top is the perfect cell's highest level, moved by r²SCAN's step from its k-point to the true top, and the gap of 2.9 eV is HSE06's by our DFT code.", "As the Fermi level rises through the gap, the defect's charge goes from +1 to −1. (+1/−1) lies 2.17 eV above the valence-band top and 0.76 eV below the conduction-band bottom. It takes more than one electron at once (negative U), and there the charge 0 lies 0.70 eV higher by a hydrogen-like estimate.", "Counting from the valence-band top, the study from r²SCAN's energies, in the same gap, has (+1/−1) at 2.08 eV.", "At a charge of +1, it has 1 Si at 1.71 Å and 1 Mg at 2.08 Å, where S had 1 Si at 2.14 Å, 1 Mg at 2.44 Å and 2 Ag at 2.54 to 2.60 Å (of which 2 Ag are now 3.66 Å away), and lies 0.7 Å off the site. At a charge of −1, it has 1 Mg at 1.82 Å and 2 Ag at 2.39 to 2.68 Å, where S had 1 Si at 2.14 Å, 1 Mg at 2.44 Å and 2 Ag at 2.54 to 2.60 Å (of which 1 Si is now 3.19 Å away), and lies 1.4 Å off the site, and one Ag atom has moved 1.3 Å towards the defect's site.", "HSE06 often makes so wide a gap too narrow, by a few tenths of an eV or, in the widest, by over 2 eV, so levels may lie further from one edge or both than is given, and one just inside the true gap may be missed."], "on_the_method": {"known_error": "Twenty donors' levels were 0.13 eV from measured ones on average, but the eight deeper than 0.1 eV were 0.3 off and the worst 1.2."}}, "run_times": {"this_property": ["Our DFT code, r²SCAN single point (8 atoms, 4×4×4 k-mesh): 7 s on 4 vCPUs (Intel Xeon).", "Our DFT code, HSE06 single point with band energies (8 atoms, 4×4×4 k-mesh, bands at 1 k-point): 26 s on 16 vCPUs (Intel Xeon).", "Our DFT code, r²SCAN single point with band energies (8 atoms, 5×5×5 k-mesh, bands at 4 k-points): 6 s on 4 vCPUs (Intel Xeon).", "Our DFT code, r²SCAN DFPT Γ-point phonons, permittivity and Born charges with their ground state (8 atoms, 5×5×5 k-mesh, further k-points of its own for the field's response): 38 s on 16 vCPUs (Intel Xeon).", "pydefect, finite-size charge corrections, 16 runs: 2 to 4 s each on 4 vCPUs (AMD EPYC), summing to 45 s.", "Its runs, timed or not, include those on the perfect crystal, and the semilocal search for the defect's structures."]}}